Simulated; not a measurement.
{"formula": "ScRh", "space_group": "Pm-3m", "property": "relaxed structure and ground state", "method": {"name": "LDA", "program": "dft", "in_general": "The crystal is relaxed with density functional theory in a plane-wave PAW code, using LDA, the local density approximation, with spin. DFT starts from a learned potential's guess (PET-MAD or PET-OMat) where that lies near the starting structure, and from the starting structure too where the guess goes far. A few collinear magnetic orders are tried wherever a moment survives, and the relaxation keeps the starting symmetry unless such an order lowers it. All this is at 0 K, for perfectly ordered crystals, without zero-point energy, spin–orbit coupling, a Hubbard U or long-range dispersion forces.", "caveats": ["Its PAW files were made for PBE, and in tests two programs' LDA formation energies typically differed by 0.01 eV per atom, and by 0.02 in oxides."]}, "structure": {"cell": {"a": 3.153}, "sites": [["Sc", "1a", 0, 0, 0], ["Rh", "1b", 0.5, 0.5, 0.5]], "relaxed_in": "LDA", "starting_structure": "a measured one from the Crystallography Open Database", "before_relaxation": {"space_group": "Pm-3m", "cell": {"a": 3.204}, "sites": [["Sc", "1a", 0, 0, 0], ["Rh", "1b", 0.5, 0.5, 0.5]]}}, "values": {"volume_Å3_per_atom": 15.68, "density_g_per_cm3": 7.83, "formation_energy_eV_per_atom": -1.035, "band_gap_eV": 0.0, "magnetic_order": "none"}, "measured": ["Measured at an unlisted temperature: a = 3.204 Å (Dwight et al., Acta Crystallographica 18, 835, 1965; COD 2310892). The relaxed volume is 4.7% smaller."], "notes_on_the_results": {"notes": ["Relaxed ScRh: space group Pm-3m, 2 atoms in the primitive cell, 15.68 Å³ per atom, 7.83 g/cm³", "Neighbours: Sc has 8 Rh at 2.73 Å and 6 Sc at 3.15 Å. Rh has 8 Sc at 2.73 Å and 6 Rh at 3.15 Å.", "Formation energy: −1.035 eV per atom, from hcp Sc (space group P6_3/mmc) and fcc Rh (space group Fm-3m).", "Magnetism: no moments. No lower state came from starting with parallel spins.", "Band gap (LDA): none, so it is a metal. The density of states at the Fermi level, averaged over about 0.1 eV, is 0.30 per eV per atom."]}, "run_times": {"this_calculation": ["LDA single point, 4 runs (2 atoms): from 3 s (7×7×7 k-mesh, spin-polarised) to 5 s (13×13×13 k-mesh, spin-polarised, light settings) on 4 vCPUs (Intel Xeon), summing to 16 s.", "LDA relaxation, 2 runs (2 atoms): 5 s (2,916 k-points, 4 steps) and 6 s (6,912 k-points, 2 steps) on 4 vCPUs (Intel Xeon).", "LDA single point with band energies (2 atoms, 1,372 k-points, bands at 231 k-points): 4 s on 4 vCPUs (Intel Xeon).", "Together these used 2.1 vCPU-minutes."]}}